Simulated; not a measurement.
{"formula": "KAgMgBr4", "space_group": "P2_1/m", "property": "band gap", "method": {"name": "HSE06, without phonons or spin–orbit coupling, but for the values that name the coupling", "program": "dft"}, "notes": ["Coordinates of k are in the reciprocal axes of the conventional cell."], "caution": "The crystal's structure or ground state is in some doubt; see the notes after the results.", "values": {"band_gap_eV": 4.21, "gap_type": "indirect", "valence_top_at": "zone-boundary point k = (0, 0, 0.5)", "conduction_bottom_at": "Γ", "least_direct_gap_eV": 4.24, "least_direct_gap_at": "Γ", "band_gap_with_spin_orbit_eV": 4.18}, "structure": {"cell": {"a": 6.748, "b": 7.374, "c": 8.616, "beta": 103.96}, "sites": [["K", "2e", 0.2191, 0.25, 0.053], ["Ag", "2e", 0.2526, 0.25, 0.5973], ["Mg", "2e", 0.7772, 0.25, 0.6656], ["Br", "2e", 0.5132, 0.25, 0.4097], ["Br", "2e", 0.6039, 0.25, 0.8896], ["Br", "4f", 0.0304, -0.0042, 0.7235]], "relaxed_in": "r²SCAN+rVV10", "starting_structure": "a calculated one from the Alexandria database"}, "ground_state": {"method": "r²SCAN+rVV10", "program": "dft", "energy_above_hull_meV_per_atom": 77, "band_gap_eV": 3.44, "magnetic_order": "none"}, "notes_on_the_results": {"notes": ["The gap with spin–orbit coupling is HSE06's, less the 0.03 eV that the coupling takes from the gap in r²SCAN on this structure.", "The remaining notes are on the crystal's structure and ground state.", "The crystal's relaxation moved far from the starting structure."], "on_the_method": {"known_error": "In our tests on ten ionic halides to which it gave 4 to 6 eV, HSE06 was 1.1 to 2.6 eV narrower than the measured band gap."}}, "run_times": {"this_property": ["HSE06 single point with band energies (14 atoms, 18 k-points, bands at 6 k-points): 26 s on 16 vCPUs (Intel Xeon).", "r²SCAN single point, 2 runs (14 atoms): 12 s (24 k-points) and 29 s (90 k-points) on 4 vCPUs (Intel Xeon).", "r²SCAN single point with band energies (14 atoms, 24 k-points, bands at 76 k-points): 11 s on 16 vCPUs (Intel Xeon).", "r²SCAN single point with band energies (14 atoms, 24 k-points, bands at 10 k-points): 18 s on 4 vCPUs (Intel Xeon).", "r²SCAN+SOC single point with band energies (14 atoms, 24 k-points, with a search for the band edges over many further k-points): 18 s on 16 vCPUs (Intel Xeon).", "Together these used 19 vCPU-minutes.", "Of these, the runs added for a study of the band edges with spin–orbit coupling (methods run: r²SCAN, r²SCAN+SOC) used 12 vCPU-minutes.", "A calculation may also rest on runs that weren't added for it."]}}